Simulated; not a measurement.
{"formula": "Si3N4", "space_group": "P31c", "property": "point defect", "of": {"defect": "Sb on Si's site", "site": ["Si", "6c", 0.082, 0.5125, 0]}, "method": {"name": "HSE06 supercell at one k-point, with the atoms relaxed from where r²SCAN left them after a search in PBEsol, and corrected for its size, with r²SCAN's changes of energy in a larger supercell of 168 atoms", "program": "VASP 6.6.1, with our DFT code for the band gap and the permittivities, and pydefect 0.10.1 for the correction", "known_error": "Twenty donors' levels were 0.13 eV from measured ones on average, but the eight deeper than 0.1 eV were 0.3 off and the worst 1.2; those tests had no larger supercell and no relaxation in the hybrid. This method failed a later check on impurities of many sorts, though it would have passed without the cases in Ge. It missed 11 of 52 measured levels, and we allowed at most a fifth. With each missed one put at a band edge, it was off by 17% of the gap on average, and a guess of mid-gap by 24%. That leaves out 54 more, which it hadn't settled or hadn't been run for. Of the 33 in hosts other than Ge it missed 2, and was off by 9%, against that guess's 24%."}, "notes": ["Only the nearest neighbours are listed, so longer bonds may be left out. An element's sites are numbered in the order in which the structure lists them.", "The remaining notes are on the crystal's structure and ground state.", "The gap in r²SCAN is typically 20 to 30% too narrow, by our tests."], "caution": "Some of these results are doubtful; see the notes after them.", "structure": {"cell": {"a": 7.752, "c": 5.62}, "sites": [["Si", "6c", 0.082, 0.5125, 0], ["Si", "6c", 0.0863, 0.8329, 0.2921], ["N", "2a", 0, 0, 0.2927], ["N", "2b", "1/3", "2/3", 0.9444], ["N", "6c", 0.0034, 0.6852, 0.0386], ["N", "6c", 0.0455, 0.3902, 0.2727]], "relaxed_in": "r²SCAN", "starting_structure": "a calculated one from the Materials Project"}, "values": {"host_band_gap_eV": 6.13, "stable_charges": [1, -1, -2, -3], "transition_levels": [{"charges": "+1/-1", "above_valence_band_eV": 3.17, "below_conduction_band_eV": 2.96}, {"charges": "-1/-2", "above_valence_band_eV": 5.44, "below_conduction_band_eV": 0.7}, {"charges": "-2/-3", "above_valence_band_eV": 5.68, "below_conduction_band_eV": 0.46}]}, "ground_state": {"method": "r²SCAN", "program": "our DFT code", "energy_above_hull_meV_per_atom": 0, "magnetic_order": "none"}, "notes_on_the_results": {"notes": ["Charges from +1 to −3 were calculated, in a supercell of 84 atoms whose images lie 9.6 Å apart. There, at one mean-value k-point, away from Γ, VASP relaxed 57 defect structures with PBEsol, and then, with r²SCAN, the best at each charge that the defect held. A relaxation stops, often at its first step in the second functional, once it is predicted to gain under 4 meV more in the first or 8 meV in the second, and that gain is counted. One that runs out of steps may have up to 50 meV left. The size correction (after Kumagai and Oba) uses a static permittivity of 7.6 to 7.8 by axis. Each of two sites of Si had its own search through the charges. The numbers here are for the site Si1, on which the defect costs least in r²SCAN, to within 0.05 eV, at a charge of −1.", "VASP then relaxed the perfect cell and five of the defect's structures in HSE06, on the same lattice. The perfect cell's atoms moved by up to 0.01 Å, which gained 0.00 eV, and the defect's structures were given the same moves beforehand. The valence-band top is the perfect cell's highest level, moved by r²SCAN's step from its k-point to the true top, and the gap of 6.1 eV is HSE06's by our DFT code.", "With r²SCAN, VASP also relaxed the states that are stable or nearly so in a larger supercell, of 168 atoms whose images lie 13.4 Å apart, and corrected them likewise. That changed their energies by −0.01 eV at +1, −0.03 eV at 0, −0.03 eV at −1, −0.10 eV at −2 and −0.02 eV at −3. HSE06 wasn't run in that cell, and its energies at those charges are given the same changes.", "As the Fermi level rises through the gap, the defect's charge goes from +1 to −1, then −2, then −3. (+1/−1) lies 3.17 eV above the valence-band top and 2.96 eV below the conduction-band bottom. It takes more than one electron at once (negative U), and there the charge 0 lies 0.40 eV higher. (−1/−2) lies 5.44 eV above the valence-band top and 0.70 eV below the conduction-band bottom. (−2/−3) lies 5.68 eV above the valence-band top and 0.46 eV below the conduction-band bottom.", "Counting from the valence-band top, the study from r²SCAN's energies, in the same gap, has (+1/−1) at 3.13 eV; (−1/−2) at 5.46 eV; (−2/−3) at 6.00 eV.", "At a charge of +1, it has 4 N at 1.92 to 1.95 Å, where Si had 4 N at 1.74 Å. At a charge of −1, it has 3 N at 2.07 Å, where Si had 4 N at 1.74 Å (of which 1 N is now 3.51 Å away), and lies 1.7 Å off the site. At a charge of −2, with one unpaired electron and 49% of the atoms' spin on one Sb, it has 3 N at 2.06 to 2.31 Å, where Si had 4 N at 1.74 Å (of which 1 N is now 3.55 Å away), and lies 1.7 Å off the site. At a charge of −3, it has 3 N at 2.04 to 2.15 Å, where Si had 4 N at 1.74 Å (of which 1 N is now 2.69 Å away), and lies 0.5 Å off the site, and one N atom has moved 1.6 Å away from the defect's site.", "The defect's own relaxation in HSE06 gained 0.01 eV at +1, 0.01 eV at 0, 0.01 eV at −1, 0.01 eV at −2 and 0.02 eV at −3.", "The following capture's numbers are only for information, and aren't settled, since one of its two states isn't counted as stable. At a charge of 0 the defect can capture an electron from the conduction-band bottom, which frees 3.36 eV. The atoms then move, by 15.5 amu^½ Å in mass-weighted distance, and give 2.00 eV to phonons, so the emission peaks at 1.36 eV. Of that relaxation, 0.18 eV is the correction for the cell's size, mostly for the ions' polarisation beyond it. The motion and its forces are only those within the cell. By the forces that set off that motion, the phonons' mean energy is 63 meV, and so the Huang–Rhys factor is 32. That makes the band 0.84 eV wide at half its height in the cold, and 0.91 eV at 300 K. The two states' parabolas cross 0.23 eV up, which is the classical barrier to capture without light. Any error in HSE06's gap passes into these energies. This capture is at the level (0/−1), 2.77 eV above the valence-band top and 3.36 eV below the conduction-band bottom. That isn't among the levels above, since the state at a charge of 0 misses being stable by 0.40 eV where it comes nearest. In that state, with one unpaired electron and 92% of the atoms' spin on one Sb and three N, it has 4 N at 2.00 to 2.03 Å, where Si had 4 N at 1.74 Å, and lies 0.3 Å off the site.", "The levels on the other site are only for information, and are from r²SCAN's energies in the first supercell, counted from HSE06's valence-band top. On Si2 it costs 0.41 eV more in mid-gap, and has (+1/0) at 3.48 eV; (0/−1) at 3.74 eV; (−1/−3) at 5.09 eV.", "The charge −2 is stable by only 0.12 eV, which is within this method's error, so it may not be stable at all. In the study in r²SCAN, the last electron at a charge of −3 is bound hardly more deeply, if at all, than one that traps itself in the perfect crystal, which gains 0.36 eV with its self-interaction avoided. So it may belong or pass to the host, and that charge may not be stable. HSE06 often makes so wide a gap too narrow, by a few tenths of an eV or, in the widest, by over 2 eV, so levels may lie further from one edge or both than is given, and one just inside the true gap may be missed.", "Another form of this crystal is 3 meV per atom lower, so this one may be unstable to a distortion that this supercell can't hold.", "The functionals r²SCAN and HSE06 agree that this defect can turn positive (a donor level) or negative (an acceptor level), and that it is stable at a charge of +1, −1, −2 and −3. A level counts here however deep it is, and needn't dope the crystal. Of the levels that can be compared, (−2/−3) differs most: r²SCAN and HSE06 put it 98% and 93% of the way up their gaps, and differ by 5% of the gap. These results aren't independent: the hybrid starts from r²SCAN's structures and spins and tries no other charge, and r²SCAN takes HSE06's band edges. The defect wasn't calculated in DD-RSH-CAM.", "Across a series of dopants on Si's site in this crystal, r²SCAN, HSE06 and DD-RSH-CAM mostly agree on the trend of the levels that all three give as values. Among 11 dopants, 38 pairs of those levels have the same charges and lie at least 5% of the gap apart in some functional, and all three put 37 of these pairs in the same order. That leaves out any level that one of them doesn't settle, on which they may agree less. On whether a dopant can turn positive, negative, both or neither anywhere in the gap, they agree for 6 of the 7 whose stable charges all three give."]}, "run_times": {"this_property": ["Our DFT code, r²SCAN single point (28 atoms, 36 k-points): 8 s on 4 vCPUs (AMD EPYC).", "Our DFT code, HSE06 single point with band energies (28 atoms, 24 k-points, bands at 1 k-point): 51 s on 16 vCPUs (AMD EPYC).", "Our DFT code, r²SCAN single point with band energies (28 atoms, 80 k-points, bands at 4 k-points): 10 s on 4 vCPUs (AMD EPYC).", "Our DFT code, r²SCAN DFPT Γ-point phonons, permittivity and Born charges with their ground state (28 atoms, 36 k-points, further k-points of its own for the field's response): 52 s on 16 vCPUs (AMD EPYC).", "pydefect, finite-size charge corrections, 69 runs: 2 to 3 s each on 4 vCPUs (AMD EPYC), summing to 2.8 min.", "Its runs, timed or not, include those on the perfect crystal, and the semilocal search for the defect's structures."]}}